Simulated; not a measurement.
{"material": "amorphous Si₈₉Na₁₁ oxide", "family": "silicate glasses and oxynitrides", "design": {"base": "Si", "second": "Na", "second_percent": 11, "third": null, "third_percent": 0, "fourth": null, "fourth_percent": 0, "nitrogen": 0}, "nominal_atomic_percent": {"Na": 3.88, "O": 64.73, "Si": 31.39}, "method": "One cell of this glass, which learned potentials quenched from the melt and DFT then relaxed. One cell's values scatter about the glass's. Springs kept the hot anions from pairing. So fast a quench leaves more disorder than a real glass has, and the composition may really crystallise or unmix. VASP then calculated the cells in r²SCAN+rVV10 at one k-point, without spin. A cell counts as relaxed if no force is over 0.15 eV/Å. A learned potential proposes how the ions follow a strain or a field, and directions in which it slides are pinned. That can leave one cell's modulus a fifth too high. The moduli are Voigt's averages, an upper bound. Neighbours are counted within 1.32 times the cation's usual distance to its three nearest anions, and their means are over the cations. The mean bond length averages each kind of bond's median. The formation energy is from the elements' crystals and molecules, whose runs had their own cutoff and k-meshes, with no correction. The electrons' responses are plain r²SCAN's. The spectrum is of independent electrons on a finer mesh, with the empty bands raised by HSE06's shift. Tauc's line is fitted where α is 30,000 to 200,000 per cm, and no gap is given where it ends well below the cells' lowest transitions. The index is at 633 nm, from ε∞ in a finite field, with that spectrum's dispersion.", "check_against_measurements": {"summary": "Against measurements on dense films and bulk glasses of oxides and oxynitrides, this method's mean error, and its root-mean-square error in a change, were: density 1% low and 5% (45 cases); Young's modulus 18% low and 21% (29 cases); index 1% high and 3% (34 cases); dielectric constant κ 3% low and 37% (76 cases); Tauc gap 13% low and 23% (31 cases, and 1 with no value). Over amorphous materials of all sorts, they were 1% high and 2% for 50 bond lengths, and 1% high and 13% for 53 coordination numbers. No formation energy or thermal conductivity was compared.", "properties": {"density": {"bar": "met", "least_change_taken_as_resolved": "12%"}, "Young's modulus": {"bar": "missed, with an error in a change of 21% (23% among films), against a bar of 11% and 64% for predicting no change", "least_change_taken_as_resolved": "26%"}, "refractive index": {"bar": "missed, with an error in a change of 4.1% among films, against a bar of 3.5% and 19% for predicting no change", "least_change_taken_as_resolved": "7%"}, "dielectric constant κ": {"bar": "missed, with an error in a change of 37% (45% among films), against a bar of 15% and 90% for predicting no change", "least_change_taken_as_resolved": "45%"}, "Tauc gap": {"bar": "missed, with an error in a change of 23%, against a bar of 9% and 39% for predicting no change", "least_change_taken_as_resolved": "26%"}, "mean bond length": {"bar": "missed, with an error in a change of 2.7% among films, against a bar of 2% and 22% for predicting no change", "least_change_taken_as_resolved": "4%"}, "mean coordination number": {"bar": "missed, with an error in a change of 13% (15% among films), against a bar of 10% and 69% for predicting no change", "least_change_taken_as_resolved": "17%"}}}, "atoms_in_the_cell": {"Na": 4, "O": 64, "Si": 31}, "density_g_per_cm3": 2.434, "youngs_modulus_gpa": 68.661, "mean_coordination": 4.343, "mean_bond_length_angstrom": 1.783, "formation_energy_ev_per_atom": -2.907, "static_dielectric_constant": 4.771, "refractive_index": 1.502, "tauc_gap_ev": 7.108, "bulk_modulus_gpa": 40.705, "shear_modulus_gpa": 28.166, "electronic_dielectric_constant": 2.23, "hse06_gap_between_levels_at_gamma_ev": 5.803, "failures": [], "structure_from_the_learned_potential": {"cubic_cell_side_angstrom": 11.093, "positions_angstrom": {"Na": [[10.398, 0.846, 2.605], [4.946, 2.833, 3.256], [3.6, 3.662, 8.199], [6.379, 1.68, 6.525]], "O": [[1.821, 0.119, 9.922], [4.293, 5.002, 2.061], [3.728, 9.511, 3.778], [10.717, 2.407, 11.068], [9.172, 2.746, 3.464], [4.472, 8.551, 6.433], [6.065, 9.646, 3.366], [0.094, 6.958, 7.409], [0.139, 3.868, 4.628], [11.027, 0.952, 5.363], [2.084, 10.766, 1.796], [4.474, 5.919, 6.938], [1.757, 8.892, 0.082], [6.5, 0.029, 1.227], [9.029, 7.38, 6.186], [5.672, 6.151, 0.012], [0.239, 7.48, 4.795], [9.244, 5.009, 7.447], [2.003, 2.627, 5.848], [8.155, 7.099, 0.672], [9.023, 2.796, 8.907], [8.34, 1.346, 10.981], [6.031, 7.637, 2.073], [0.325, 9.324, 9.039], [5.139, 4.864, 4.59], [5.844, 10.039, 8.133], [10.254, 0.509, 9.386], [3.939, 1.527, 9.322], [4.375, 4.002, 10.669], [1.015, 0.567, 7.565], [5.444, 3.555, 6.95], [4.594, 11.092, 5.759], [1.535, 8.259, 2.569], [10.152, 8.856, 0.178], [6.458, 8.659, 10.613], [0.448, 6.883, 10.345], [1.702, 5.151, 6.41], [10.975, 9.878, 3.792], [4.303, 10.14, 10.232], [2.643, 4.732, 4.044], [6.671, 2.329, 4.505], [8.357, 9.415, 1.919], [8.078, 0.416, 3.267], [9.072, 2.867, 6.077], [0.047, 2.949, 7.448], [2.959, 6.124, 0.015], [5.779, 2.031, 10.748], [8.979, 5.133, 4.803], [4.781, 7.792, 8.897], [10.091, 7.617, 2.494], [3.889, 1.689, 1.218], [1.998, 10.53, 5.305], [4.169, 7.137, 3.68], [2.342, 2.687, 10.641], [3.266, 1.081, 3.64], [1.618, 5.176, 8.968], [7.084, 2.474, 1.91], [1.374, 2.184, 1.914], [6.936, 5.78, 6.328], [0.876, 4.585, 0.473], [10.79, 9.462, 6.338], [3.313, 10.454, 7.892], [3.936, 8.756, 1.507], [2.528, 7.332, 7.746]], "Si": [[4.049, 5.551, 3.6], [3.342, 0.031, 9.367], [2.397, 9.174, 1.528], [6.888, 1.483, 0.623], [9.168, 8.196, 1.289], [4.831, 8.519, 2.91], [0.557, 10.933, 8.948], [9.58, 3.427, 7.529], [1.079, 2.965, 0.456], [2.656, 1.145, 2.108], [9.617, 3.653, 4.717], [5.553, 4.912, 6.197], [3.436, 10.82, 4.588], [5.396, 9.161, 9.52], [4.118, 7.367, 7.488], [7.674, 2.016, 3.374], [0.761, 1.794, 6.541], [10.585, 7.842, 6.207], [1.65, 4.125, 5.175], [7.192, 10.36, 2.484], [9.579, 1.799, 10.084], [4.341, 5.351, 0.449], [4.617, 10.049, 7.019], [0.163, 8.279, 3.383], [4.108, 2.379, 10.779], [0.388, 10.465, 5.247], [0.394, 8.489, 10.441], [1.46, 6.141, 7.648], [1.507, 5.678, 10.543], [8.516, 5.835, 6.204], [6.541, 7.392, 0.585]]}}, "structure_relaxed_by_dft": {"cubic_cell_side_angstrom": 11.067, "positions_angstrom": {"Na": [[10.38, 0.846, 2.615], [4.937, 2.834, 3.227], [3.549, 3.649, 8.18], [6.338, 1.658, 6.514]], "O": [[1.801, 0.129, 9.91], [4.292, 4.986, 2.055], [3.733, 9.507, 3.755], [10.688, 2.387, 11.036], [9.146, 2.754, 3.433], [4.475, 8.529, 6.417], [6.081, 9.604, 3.402], [0.074, 6.943, 7.401], [0.137, 3.871, 4.605], [11.005, 0.96, 5.337], [2.094, 10.734, 1.779], [4.444, 5.901, 6.929], [1.788, 8.86, 0.063], [6.48, 0.003, 1.24], [8.989, 7.384, 6.152], [5.668, 6.144, 0.015], [0.255, 7.461, 4.796], [9.218, 5.01, 7.417], [2.007, 2.629, 5.832], [8.162, 7.082, 0.652], [8.993, 2.792, 8.884], [8.31, 1.324, 10.959], [6.054, 7.616, 2.082], [0.333, 9.294, 9.007], [5.126, 4.841, 4.586], [5.831, 10.025, 8.128], [10.211, 0.499, 9.349], [3.91, 1.532, 9.279], [4.383, 3.991, 10.635], [1.016, 0.572, 7.544], [5.408, 3.53, 6.953], [4.584, 0.008, 5.757], [1.557, 8.225, 2.556], [10.158, 8.862, 0.199], [6.453, 8.649, 10.597], [0.435, 6.865, 10.336], [1.692, 5.149, 6.391], [10.963, 9.852, 3.766], [4.291, 10.137, 10.226], [2.635, 4.732, 4.026], [6.651, 2.336, 4.502], [8.36, 9.384, 1.937], [8.071, 0.423, 3.261], [9.051, 2.866, 6.05], [0.046, 2.955, 7.427], [2.953, 6.108, 0.02], [5.757, 1.992, 10.703], [8.941, 5.135, 4.777], [4.76, 7.782, 8.889], [10.088, 7.572, 2.489], [3.881, 1.696, 1.215], [1.998, 10.499, 5.298], [4.18, 7.123, 3.682], [2.334, 2.695, 10.615], [3.256, 1.089, 3.636], [1.612, 5.163, 8.951], [7.037, 2.457, 1.903], [1.362, 2.173, 1.917], [6.902, 5.764, 6.323], [0.862, 4.575, 0.49], [10.749, 9.455, 6.319], [3.292, 10.408, 7.882], [3.962, 8.725, 1.499], [2.509, 7.331, 7.731]], "Si": [[4.046, 5.538, 3.594], [3.32, 0.035, 9.347], [2.419, 9.142, 1.515], [6.857, 1.457, 0.62], [9.171, 8.173, 1.29], [4.846, 8.497, 2.915], [0.547, 10.906, 8.922], [9.55, 3.427, 7.507], [1.066, 2.954, 0.46], [2.65, 1.141, 2.102], [9.59, 3.66, 4.689], [5.526, 4.888, 6.195], [3.432, 10.803, 4.582], [5.38, 9.15, 9.515], [4.099, 7.353, 7.476], [7.652, 2.018, 3.366], [0.761, 1.798, 6.523], [10.55, 7.833, 6.196], [1.646, 4.123, 5.158], [7.191, 10.324, 2.499], [9.542, 1.787, 10.057], [4.338, 5.337, 0.444], [4.606, 10.025, 7.01], [0.185, 8.248, 3.375], [4.095, 2.372, 10.742], [0.388, 10.444, 5.225], [0.409, 8.474, 10.415], [1.445, 6.133, 7.633], [1.497, 5.662, 10.527], [8.48, 5.837, 6.18], [6.547, 7.378, 0.586]]}}, "run_times": ["melt and quench on the learned potential PET-MAD-S 1.6 (with VASP's single points, to correct its pressure), 4 runs (99 to 102 atoms): 3,911 to 7,192 s each on 4 vCPUs (AMD EPYC, Intel Xeon).", "r²SCAN+rVV10 relaxation in VASP, 6 runs (99 to 102 atoms): 527 to 1,505 s each on 16 vCPUs (AMD EPYC, Intel Xeon).", "r²SCAN response to a field in VASP, 4 runs (99 to 102 atoms): 1,385 to 2,075 s each on 16 vCPUs (AMD EPYC).", "r²SCAN response to a field in VASP (again, by damped steps, as the Born charges had missed their sum rule), 3 runs (99 to 102 atoms): 953 to 2,280 s each on 16 vCPUs (AMD EPYC, Intel Xeon).", "r²SCAN+rVV10 force constants in VASP, 4 runs (99 to 102 atoms): 1,173 to 1,344 s each on 16 vCPUs (AMD EPYC, Intel Xeon).", "r²SCAN+rVV10 elastic constants in VASP, 6 runs (99 to 102 atoms): 1,652 to 2,419 s each on 16 vCPUs (AMD EPYC, Intel Xeon).", "HSE06 levels in VASP, 4 runs (99 to 102 atoms): 138 to 182 s each on 16 vCPUs (AMD EPYC, Intel Xeon).", "r²SCAN optical spectrum in VASP, 4 runs (99 to 102 atoms): 458 to 611 s each on 16 vCPUs (AMD EPYC, Intel Xeon).", "melt and quench on the learned potential PET-MAD-S 1.6, 2 runs (102 atoms): 3,162 to 3,331 s each on 4 vCPUs (Intel Xeon)."]}